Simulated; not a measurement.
{"material": "amorphous Ge₂₃Sn₁₄Te₃₂Se₃₁", "nominal_atomic_percent": {"Ge": 23.0, "Se": 31.0, "Sn": 14.0, "Te": 32.0}, "how_its_cells_were_made": "A learned potential (a NEP) cooled 6 melts of about 100 atoms (starting temperature 1200 K) at 0.7 K/ps, under 0.3 GPa, and another, PET-MAD, annealed them. VASP, in r²SCAN+rVV10 without spin, then relaxed each glass's atoms and volume at 0 K. The melts were cooled under a load, which was chosen to bring six trial glasses near their measured densities. So fast a quench leaves more disorder than a real glass has, and the composition may really crystallise or unmix.", "cell": "Number 5 of 6. One cell's values scatter about the glass's.", "atoms_in_the_cell": {"Ge": 23, "Se": 31, "Sn": 14, "Te": 32}, "structure": {"method": "A learned potential's quench, last relaxed in r²SCAN+rVV10 by our DFT code.", "cubic_cell_side_angstrom": 14.605, "positions_angstrom": {"Ge": [[8.42, 8.71, 0.72], [1.86, 9.55, 13.2], [12.53, 2.0, 1.39], [12.99, 10.34, 12.14], [12.94, 0.05, 4.26], [11.46, 4.99, 0.42], [10.74, 1.3, 7.55], [2.77, 11.67, 14.26], [7.24, 8.79, 12.24], [6.05, 1.77, 13.12], [2.52, 9.3, 6.25], [0.47, 12.87, 13.94], [3.48, 4.7, 3.91], [10.78, 6.4, 7.28], [14.07, 14.49, 12.3], [13.65, 8.66, 6.1], [0.98, 3.83, 6.46], [11.67, 6.86, 3.78], [7.87, 11.1, 3.31], [4.2, 1.17, 7.65], [12.12, 9.41, 9.2], [13.16, 3.81, 5.33], [6.26, 9.36, 10.03]], "Se": [[8.12, 1.36, 14.23], [2.11, 10.97, 1.93], [4.76, 3.74, 13.56], [2.78, 5.35, 6.09], [11.67, 3.01, 8.85], [5.67, 14.51, 6.23], [10.6, 3.47, 1.97], [12.33, 14.38, 6.54], [11.26, 14.41, 2.54], [6.84, 1.94, 10.86], [11.55, 11.35, 10.53], [0.94, 8.48, 4.65], [0.91, 1.81, 12.22], [9.96, 5.86, 5.09], [5.52, 11.63, 3.26], [3.17, 8.01, 11.93], [0.61, 10.91, 11.51], [14.11, 2.06, 3.66], [3.69, 2.3, 3.73], [10.1, 8.55, 8.16], [5.68, 7.1, 9.33], [10.4, 4.63, 12.9], [11.81, 9.08, 4.68], [13.68, 5.61, 3.7], [4.39, 0.11, 13.57], [13.5, 10.54, 7.56], [7.8, 8.71, 3.49], [0.56, 0.0, 0.99], [14.12, 12.64, 4.1], [9.56, 9.01, 12.79], [4.79, 8.71, 5.84]], "Sn": [[5.43, 11.53, 6.07], [2.59, 1.94, 14.56], [4.82, 6.03, 0.78], [9.12, 0.04, 4.0], [6.51, 13.11, 9.62], [1.87, 11.3, 9.01], [12.77, 3.43, 11.94], [1.9, 13.46, 3.1], [9.96, 6.79, 11.18], [8.96, 0.62, 11.76], [5.09, 8.76, 3.1], [1.09, 1.26, 9.38], [14.16, 9.87, 2.04], [6.62, 12.65, 0.04]], "Te": [[9.61, 14.14, 9.09], [7.74, 10.68, 8.41], [0.95, 4.14, 9.17], [1.78, 1.2, 6.49], [1.85, 5.85, 12.6], [13.66, 14.03, 9.76], [5.87, 9.67, 14.27], [12.73, 11.6, 14.46], [9.04, 12.21, 5.38], [3.28, 4.19, 10.91], [6.91, 0.76, 2.52], [13.9, 4.23, 14.55], [5.94, 5.45, 3.46], [11.17, 7.46, 1.3], [6.95, 6.17, 12.13], [9.19, 11.77, 1.22], [6.02, 2.25, 4.92], [11.7, 0.89, 13.15], [8.11, 12.52, 12.03], [3.61, 0.1, 9.92], [5.46, 3.36, 7.78], [9.33, 2.31, 5.59], [2.03, 8.4, 8.58], [2.52, 11.91, 6.06], [13.39, 6.47, 7.59], [0.18, 8.0, 14.43], [7.28, 6.56, 7.43], [2.05, 5.36, 1.97], [9.27, 4.63, 8.5], [4.4, 11.07, 10.68], [13.06, 7.87, 11.23], [7.8, 5.97, 0.21]]}}, "density": {"method": "The volume that VASP's r²SCAN+rVV10 gave after the learned potential's quench.", "known_error": "It was about 4% under the measured density in 32 chalcogenide glasses and films.", "g_per_cm3": 5.26}, "thermal_conductivity": {"method": "Calculated by the harmonic theory of Allen and Feldman, in r²SCAN+rVV10 without spin, by our plane-wave PAW DFT code. That relaxed the cell's atoms again at its volume, to 0.003 eV/Å, and found its force constants by perturbation theory, at 300 eV and Γ. They were interpolated to 4×4×4 wavevectors. The long-ranged forces of the Born charges are left out in this cell, and the levels there are smeared by 0.05 eV. A mode's diffusivity sums its couplings to the others by the heat flux, and we gave that sum's delta function a Gaussian's standard deviation of 0.33 meV, which is four spacings of the lower half of the modes. The modes have Bose–Einstein statistics, and the structure is frozen at every temperature. Anharmonicity, the long free paths of sound waves, any electrons' heat and a film's interfaces are left out.", "known_error": "It usually reads low, and it failed its check on changes. For about 35 chalcogenide glasses and films at room temperature, it gave a median of about 0.75 of the measured value, and 0.6 to 1.15 for eight in ten. Most bulk selenides read about 0.7, as did Ge₂Sb₂Te₅, the best-measured film, while one laboratory's films and two Te-rich glasses mostly read high. It followed the changes among bulk Ge–Ga–Se glasses, but among like tellurides it did worse than assuming none. Other temperatures are unchecked, and many such glasses soften or crystallise below 600 K.", "at_300_k_w_per_m_k": 0.145, "along_x_y_and_z_at_300_k_w_per_m_k": [0.129, 0.14, 0.165], "by_temperature_w_per_m_k": {"100 K": 0.134, "150 K": 0.14, "200 K": 0.143, "250 K": 0.144, "300 K": 0.145, "400 K": 0.145, "500 K": 0.146, "600 K": 0.146}, "notes_on_the_results": {"cautions": ["Its response to a field was very uneven, or off by over 10% by the program's estimate, so it was run again without the field."]}}, "run_times": ["r²SCAN+rVV10 relaxation, perturbation theory with a field and Allen–Feldman sums in our DFT code (100 atoms): 1,069 s on 16 vCPUs (AMD EPYC).", "r²SCAN+rVV10 relaxation, perturbation theory and Allen–Feldman sums in our DFT code (100 atoms): 1,043 s on 16 vCPUs (Intel Xeon)."]}